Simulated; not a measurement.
{"formula": "CsAgMnTe3", "space_group": "P2_1/m", "property": "plasma frequency and Fermi velocity", "method": {"name": "r²SCAN+rVV10", "program": "The DFT code and BoltzTraP2 26.3.1", "known_error": "In our tests on 28 metals, its plasma frequencies missed the measured ones by 13% in the median and were mostly too high, most of all in the magnets Fe and FeSn, at 1.7 and 2.6 times the measured."}, "notes": ["BoltzTraP2 interpolated the bands from 1131 irreducible k-points. The sums over the Fermi surface are at 300 K, without spin–orbit coupling. The plasma frequency is Drude's, unscreened. All electrons are taken to have one mean free path λ, which isn't calculated. Correlations that make electrons heavier are left out.", "These are the figures of the magnetic order that is given, and can change much with that order.", "The remaining notes are on the crystal's structure and ground state.", "r²SCAN+rVV10 can give a metal moments that are too large, or that the real one lacks, and can choose the wrong order."], "caution": "The crystal's structure or ground state is in some doubt; see the notes after the results.", "structure": {"cell": {"a": 9.233, "b": 4.149, "c": 10.759, "beta": 113.03}, "sites": [["Cs", "2e", 0.248, 0.25, 0.283], ["Ag", "2e", 0.0605, 0.25, 0.5986], ["Mn", "2e", 0.688, 0.25, 0.1487], ["Te", "2e", 0.1257, 0.25, 0.8772], ["Te", "2e", 0.5202, 0.25, 0.8744], ["Te", "2e", 0.7365, 0.25, 0.4181]], "relaxed_in": "r²SCAN+rVV10", "starting_structure": "a calculated one from the Alexandria database"}, "values": {"plasma_frequency_eV": 1.52, "rms_fermi_velocity_1e5_m_per_s": 2.59, "resistivity_times_mean_free_path_1e-16_ohm_m2": 65.0, "lowest_plasma_frequency_eV": 0.52, "highest_plasma_frequency_eV": 2.23, "resistivity_times_mean_free_path_along_best_axis_1e-16_ohm_m2": 33.4, "resistivity_times_mean_free_path_along_worst_axis_1e-16_ohm_m2": 319, "spin_polarisation_of_current_percent": 47}, "ground_state": {"method": "r²SCAN+rVV10", "program": "dft", "energy_above_hull_meV_per_atom": 92, "magnetic_order": "ferromagnetic", "kind_of_order_is_decided_in_this_method": false}, "notes_on_the_results": {"notes": ["The plasma frequency is 2.23 eV along b, 1.28 along [101] and 0.52 at 8° from [10−1], with a root mean square of 1.52.", "The resistivity times λ is 33.4 × 10⁻¹⁶ Ω m² along b, 76.4 along [101] and 319 at 8° from [10−1], with a harmonic mean of 65.0.", "The mean plasma frequency is 1.30 eV for the majority spin and 0.78 eV for the minority spin, which add in squares. In these sums the two spins have 0.37 and 0.05 states per eV and atom, with root-mean-square velocities of 2.35 and 3.95 × 10⁵ m/s. With one relaxation time, the current's spin polarisation is 47%, in favour of the majority spin.", "The remaining notes are on the crystal's structure and ground state.", "The magnetic order is undecided, since the lowest states are too close to rank with confidence."]}, "run_times": {"this_property": ["r²SCAN+rVV10 single point with band energies, 9 runs (12 atoms, 288 k-points, spin-polarised): from 71 s (bands at 416 k-points) to 2.0 min (bands at 377 k-points) on 16 vCPUs (Intel Xeon), summing to 13 min.", "BoltzTraP2, band interpolation and Boltzmann transport, 4 runs (12 atoms, 11 bands): from 3 s (65 irreducible k-points) to 8 s (1,131 irreducible k-points) on 4 vCPUs (Intel Xeon), summing to 18 s.", "Together these used 3.6 vCPU-hours."]}}